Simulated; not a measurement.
{"material": "SrSi on ZnO(0001)", "family": "contacts to zinc oxide and gallium oxide", "design": {"semiconductor": "ZnO", "face": "(0001)", "contact": "SrSi"}, "name": "SrSi on ZnO(0001)", "semiconductor": "ZnO", "semiconductor_face": "(0001)", "contact": "SrSi", "contact_structure": "relaxed from COD 1538529", "contact_space_group": "Cmcm", "spin": "none, so any magnetic order is left out", "terminating_element": null, "segregated_element": null, "method": "Periodic cells of alternating semiconductor and contact, each with two interfaces and its own orientation of the contact, which takes the strain. The learned potential PET-MAD chose each cell's endings and arrangement. Our DFT code then relaxed all but the semiconductor's middle in r²SCAN (PAW, 480 eV). A barrier joins r²SCAN's Fermi level to the bulk's HSE06 band edges through the electrostatic potential in that middle, with spin–orbit coupling in the valence edge. It is the named face's, and the interface energy is the mean of that face's and the opposite one's. The interface energy is against the bulk semiconductor and the strained contact, whose strain energy is the learned potential's, at the chemical potentials given, which are in the middle of any range that is left free, and against the pure element for any added atoms. That with no reservoir has each cell at the potentials that favour it least, of those that the two crystals allow. A relaxation has settled once its forces are under 0.12 eV/Å and the next step promises under 0.03 eV, or once they are under 0.35 eV/Å and two steps have gained under 0.03 eV.", "check_against_measurements": {"summary": "This method failed its comparison with measurements on such contacts. Against published electron barriers of 28 contacts on ZnO and β-Ga₂O₃, it was 0.57 eV off (root mean square), and 0.28 eV too low on average. The difference between two contacts was 0.75 eV off, which is worse than the 0.25 eV of predicting none, as it makes barriers vary with the metal far more than measured ones do. Compounds and interface energies are unchecked. That comparison came before the search was made to favour stoichiometric faces, and a rerun of most of its cases was still worse than predicting none. The calculated gaps of ZnO and β-Ga₂O₃ are only 2.50 and 4.19 eV, against a measured 3.35 (as quoted in Allen's thesis, University of Canterbury, 2008) and 4.88 (as quoted by Mock et al., Physical Review B 96, 245205, 2017), so hole barriers are probably too low. So these values are this method's, and aren't known to be a real contact's.", "properties": {}}, "notes": ["on this polar face the barrier is rough, as the potential's slope in the semiconductor's middle is followed in a straight line to the face", "every interface is clean and at 0 K; the search lets the outer 3 to 4 Å of each crystal mix, which for a reactive metal can take up most or all of the contact, as that may be only 11 Å thick", "the search is short and can miss the lowest arrangement, and the barriers have no image lowering or band bending", "the k-mesh is shifted to leave out the zone's centre, so states at a band's very edge aren't sampled; a negative barrier means that the Fermi level lies in the band, and its size is rough", "VASP supplied the band edges' small steps from the k-mesh to the true extrema, and the spin–orbit shift", "in choosing the cells, any more or less O than a stoichiometric face has was priced at whichever end of the semiconductor's range of chemical potentials favours it least", "the search could add or remove outer atoms, so the element that meets the contact needn't be the one that usually ends this face"], "caution": "Some of these results are doubtful; see the notes after them.", "electron_barrier_eV": -1.26, "hole_barrier_eV": 3.76, "hse06_band_gap_eV": 2.5, "interface_energy_J_per_m2": -3.17, "interface_energy_with_no_reservoir_J_per_m2": -1.19, "values_are": "means over the cells", "cells_without_a_result": 0, "barrier_standard_error_eV": 0.27, "barrier_standard_error_is": "from the 0.27 eV by which such a contact's cells usually scatter", "chemical_potentials_against_the_elements_eV": {"Zn": -1.64, "O": -1.64, "Sr": -0.55, "Si": -0.55}, "cells": [{"contact_face": "(111)", "contact_strains_percent": [3.5, -5.1], "area_angstrom2": 72.7, "formula": "O74Si18Sr21Zn64", "electron_barrier_eV": -1.26, "hole_barrier_eV": 3.76, "interface_energy_J_per_m2": -3.17, "rough_electron_barrier_at_the_opposite_face_eV": 0.35, "depth_of_the_deepest_atom_whose_bonding_differs_from_the_bulks_angstrom": 5.8, "k_mesh": [4, 2, 1], "largest_force_eV_per_angstrom": 0.05, "relaxation_settled": true, "thickest_mixed_layer_angstrom": 4.0, "contact_atoms": 39, "contact_atoms_over_3.6_angstrom_from_the_semiconductors": 15, "structure_from_the_learned_potential": {"lattice_angstrom": [[-6.478, 0.0, 0.0], [3.239, -11.219, 0.0], [0.172, -2.914, 37.072]], "species": ["Sr", "Si", "Sr", "Si", "O", "Si", "O", "Si", "Sr", "Sr", "Sr", "Si", "Sr", "O", "O", "O", "O", "O", "O", "O", "O", "Zn", "Zn", "Zn", "Zn", "Zn", "Zn", "Zn", "Zn", "O", "O", "O", "O", "O", "O", "O", "O", "Zn", "Zn", "Zn", "Zn", "Zn", "Zn", "Zn", "Zn", "O", "O", "O", "O", "O", "O", "O", "O", "Zn", "Zn", "Zn", "Zn", "Zn", "Zn", "Zn", "Zn", "O", "O", "O", "O", "O", "O", "O", "O", "Zn", "Zn", "Zn", "Zn", "Zn", "Zn", "Zn", "Zn", "O", "O", "O", "O", "O", "O", "O", "O", "Zn", "Zn", "Zn", "Zn", "Zn", "Zn", "Zn", "Zn", "O", "O", "O", "O", "O", "O", "O", "O", "Zn", "Zn", "Zn", "Zn", "Zn", "Zn", "Zn", "Zn", "O", "O", "O", "O", "O", "O", "O", "O", "Zn", "Zn", "Zn", "Zn", "Zn", "Zn", "Zn", "Zn", "Zn", "Zn", "Zn", "Zn", "Zn", "O", "Zn", "O", "O", "O", "O", "Zn", "O", "Zn", "Sr", "O", "O", "O", "O", "O", "Sr", "Sr", "Si", "Sr", "Si", "Sr", "O", "O", "O", "O", "Si", "O", "Si", "Si", "Sr", "Sr", "Sr", "Sr", "Si", "Si", "Si", "Si", "Sr", "Sr", "Sr", "Sr", "Si", "Si", "Si", "Si", "Sr", "Sr"], "cartesian_positions_angstrom": [[-1.088, -11.001, -15.91], [-1.34, -0.538, -15.868], [-2.693, -5.279, -15.672], [0.436, -6.068, -15.567], [-5.224, -2.07, -14.242], [0.066, -0.927, -13.948], [-2.406, -10.625, -13.838], [1.676, -7.036, -13.729], [-1.442, -8.238, -13.249], [-3.206, -1.996, -12.721], [0.157, -4.153, -12.764], [-3.276, -5.506, -12.708], [1.93, -10.062, -12.413], [-3.147, -0.049, -11.018], [-1.629, -2.843, -10.878], [-3.276, -5.642, -10.958], [-4.857, -2.798, -10.916], [-1.59, -8.401, -10.842], [-0.003, -5.471, -10.744], [-3.246, -11.116, -10.653], [1.638, -8.504, -10.628], [1.501, -6.615, -10.234], [-4.865, -0.877, -10.217], [-1.545, -6.532, -10.189], [-3.259, -3.733, -10.137], [-1.555, -0.985, -10.102], [-0.044, -9.42, -10.1], [-0.004, -3.624, -9.965], [-3.129, -9.265, -9.94], [-4.835, -0.94, -8.23], [-3.243, -3.76, -8.199], [1.61, -6.54, -8.231], [-1.627, -6.532, -8.222], [-1.621, -0.955, -8.152], [-0.021, -9.365, -8.152], [0.002, -3.708, -8.063], [-3.214, -9.334, -8.022], [0.005, -5.622, -7.528], [1.598, -8.397, -7.524], [-3.259, -5.638, -7.536], [0.02, -0.027, -7.518], [-3.24, -0.012, -7.504], [-4.826, -2.776, -7.496], [-1.658, -2.809, -7.469], [-1.59, -8.373, -7.465], [-1.612, -8.4, -5.514], [-3.244, -5.612, -5.571], [-4.85, -2.799, -5.542], [1.613, -8.408, -5.551], [-0.001, -5.61, -5.561], [-1.629, -2.808, -5.521], [0.001, -11.22, -5.545], [0.004, -0.008, -5.547], [-3.244, -9.35, -4.912], [1.616, -6.546, -4.9], [0.004, -3.743, -4.906], [0.006, -9.35, -4.896], [-1.622, -6.528, -4.894], [-3.246, -3.754, -4.893], [-4.857, -0.931, -4.892], [-1.617, -0.932, -4.897], [-3.239, -9.35, -2.929], [1.619, -6.545, -2.929], [0.0, -3.74, -2.929], [0.0, -9.35, -2.929], [-1.619, -6.545, -2.929], [-3.239, -3.74, -2.929], [-4.858, -0.935, -2.929], [-1.619, -0.935, -2.929], [-1.619, -8.415, -2.296], [-3.239, -5.61, -2.296], [-4.858, -2.805, -2.296], [1.619, -8.415, -2.296], [0.0, -5.61, -2.296], [-1.619, -2.805, -2.296], [0.0, -11.219, -2.296], [0.0, 0.0, -2.296], [-1.619, -8.415, -0.316], [-3.239, -5.61, -0.316], [-4.858, -2.805, -0.316], [1.619, -8.415, -0.316], [0.0, -5.61, -0.316], [-1.619, -2.805, -0.316], [0.0, -11.219, -0.316], [0.0, 0.0, -0.316], [-3.239, -9.35, 0.316], [1.619, -6.545, 0.316], [0.0, -3.74, 0.316], [0.0, -9.35, 0.316], [-1.619, -6.545, 0.316], [-3.239, -3.74, 0.316], [-4.858, -0.935, 0.316], [-1.619, -0.935, 0.316], [-3.239, -9.35, 2.296], [1.619, -6.545, 2.296], [0.0, -3.74, 2.296], [0.0, -9.35, 2.296], [-1.619, -6.545, 2.296], [-3.239, -3.74, 2.296], [-4.858, -0.935, 2.296], [-1.619, -0.935, 2.296], [-1.619, -8.415, 2.929], [-3.239, -5.61, 2.929], [-4.858, -2.805, 2.929], [1.619, -8.415, 2.929], [0.0, -5.61, 2.929], [-1.619, -2.805, 2.929], [0.0, -11.219, 2.929], [0.0, 0.0, 2.929], [-1.625, -8.421, 4.937], [-3.264, -5.602, 4.976], [-4.848, -2.86, 4.941], [1.553, -8.397, 4.89], [-0.0, -5.585, 4.893], [-1.598, -2.801, 4.969], [-0.004, -11.229, 4.917], [0.019, 0.021, 5.008], [-3.305, -9.217, 5.515], [1.526, -6.569, 5.598], [0.01, -3.756, 5.619], [-0.004, -9.399, 5.578], [-1.58, -6.528, 5.449], [-3.212, -3.704, 5.575], [-4.783, -1.023, 5.523], [-1.666, -0.94, 5.547], [-3.481, -5.798, 7.396], [-1.482, -2.606, 8.042], [-1.841, -8.543, 7.643], [-3.088, -10.931, 7.23], [0.521, -5.988, 7.93], [-1.664, -6.592, 7.484], [-0.173, -11.166, 8.642], [-0.019, -3.902, 7.619], [-1.508, -0.731, 7.576], [-3.132, -3.792, 7.703], [-0.01, -9.291, 7.583], [1.878, -8.722, 7.947], [-4.93, -1.048, 7.542], [-4.874, -2.928, 8.253], [-1.688, -5.107, 9.713], [0.308, -6.333, 9.786], [2.045, -9.087, 9.89], [-5.086, -3.28, 10.259], [-1.14, -2.418, 10.128], [-2.7, -7.091, 10.51], [-0.297, -8.368, 10.878], [-3.326, -1.877, 11.477], [-3.526, -8.355, 11.067], [-4.724, -5.502, 11.473], [0.07, -2.869, 11.182], [3.132, -11.265, 10.128], [-2.507, -9.498, 11.645], [1.865, -7.856, 12.17], [-5.887, -1.528, 11.992], [-2.739, -4.199, 11.886], [-1.253, -4.261, 12.723], [-0.706, -7.83, 13.566], [-1.256, -6.293, 14.019], [-2.968, -0.936, 14.523], [1.529, -7.716, 14.495], [0.053, -1.9, 14.369], [-1.832, -9.845, 13.988], [-3.168, -4.099, 15.104], [0.233, -4.958, 15.394], [1.732, -10.628, 15.587], [1.47, -5.978, 17.264], [2.998, -11.51, 17.458], [-3.586, -1.003, 17.539], [-1.858, -6.774, 17.342], [1.19, -9.009, 18.317], [-0.436, -3.423, 18.09], [-3.708, -4.244, 18.344], [-2.127, -9.778, 18.581], [-2.319, -5.243, 20.087], [-0.751, -10.725, 20.408], [2.461, -11.569, 20.694], [0.895, -5.873, 20.578]]}, "structure_relaxed_in_r2scan": {"lattice_angstrom": [[-6.478, 0.0, 0.0], [3.239, -11.219, 0.0], [0.137, -2.756, 37.027]], "species": ["Sr", "Si", "Sr", "Si", "O", "Si", "O", "Si", "Sr", "Sr", "Sr", "Si", "Sr", "O", "O", "O", "O", "O", "O", "O", "O", "Zn", "Zn", "Zn", "Zn", "Zn", "Zn", "Zn", "Zn", "O", "O", "O", "O", "O", "O", "O", "O", "Zn", "Zn", "Zn", "Zn", "Zn", "Zn", "Zn", "Zn", "O", "O", "O", "O", "O", "O", "O", "O", "Zn", "Zn", "Zn", "Zn", "Zn", "Zn", "Zn", "Zn", "O", "O", "O", "O", "O", "O", "O", "O", "Zn", "Zn", "Zn", "Zn", "Zn", "Zn", "Zn", "Zn", "O", "O", "O", "O", "O", "O", "O", "O", "Zn", "Zn", "Zn", "Zn", "Zn", "Zn", "Zn", "Zn", "O", "O", "O", "O", "O", "O", "O", "O", "Zn", "Zn", "Zn", "Zn", "Zn", "Zn", "Zn", "Zn", "O", "O", "O", "O", "O", "O", "O", "O", "Zn", "Zn", "Zn", "Zn", "Zn", "Zn", "Zn", "Zn", "Zn", "Zn", "Zn", "Zn", "Zn", "O", "Zn", "O", "O", "O", "O", "Zn", "O", "Zn", "Sr", "O", "O", "O", "O", "O", "Sr", "Sr", "Si", "Sr", "Si", "Sr", "O", "O", "O", "O", "Si", "O", "Si", "Si", "Sr", "Sr", "Sr", "Sr", "Si", "Si", "Si", "Si", "Sr", "Sr", "Sr", "Sr", "Si", "Si", "Si", "Si", "Sr", "Sr"], "cartesian_positions_angstrom": [[-1.126, -11.053, -15.86], [-1.355, -0.577, -15.912], [-2.665, -5.318, -15.672], [0.432, -6.119, -15.538], [-5.212, -2.046, -14.252], [0.004, -0.98, -13.944], [-2.5, -10.658, -13.834], [1.766, -7.068, -13.759], [-1.438, -8.217, -13.269], [-3.179, -2.024, -12.743], [0.193, -4.176, -12.767], [-3.232, -5.49, -12.697], [1.946, -10.056, -12.405], [-3.154, -0.044, -10.989], [-1.641, -2.834, -10.814], [-3.278, -5.625, -10.93], [-4.861, -2.796, -10.89], [-1.593, -8.395, -10.832], [-0.001, -5.463, -10.709], [-3.25, -11.104, -10.598], [1.636, -8.507, -10.582], [1.51, -6.609, -10.247], [-4.868, -0.878, -10.24], [-1.556, -6.52, -10.203], [-3.27, -3.731, -10.122], [-1.562, -0.977, -10.101], [-0.05, -9.412, -10.104], [-0.007, -3.612, -9.959], [-3.126, -9.248, -9.923], [-4.835, -0.938, -8.222], [-3.25, -3.758, -8.172], [1.608, -6.535, -8.218], [-1.629, -6.529, -8.213], [-1.627, -0.947, -8.134], [-0.029, -9.364, -8.139], [-0.001, -3.699, -8.046], [-3.212, -9.324, -7.995], [0.003, -5.616, -7.544], [1.593, -8.393, -7.539], [-3.261, -5.638, -7.538], [0.022, -0.022, -7.534], [-3.246, -0.008, -7.507], [-4.829, -2.768, -7.495], [-1.661, -2.802, -7.473], [-1.588, -8.362, -7.461], [-1.611, -8.397, -5.502], [-3.244, -5.612, -5.561], [-4.851, -2.797, -5.53], [1.611, -8.406, -5.549], [-0.001, -5.608, -5.56], [-1.63, -2.806, -5.513], [-0.0, -11.219, -5.537], [0.004, -0.007, -5.547], [-3.245, -9.348, -4.922], [1.613, -6.544, -4.908], [0.003, -3.74, -4.912], [0.007, -9.348, -4.901], [-1.62, -6.523, -4.899], [-3.246, -3.751, -4.898], [-4.858, -0.926, -4.897], [-1.615, -0.928, -4.903], [-3.239, -9.35, -2.929], [1.619, -6.545, -2.929], [0.0, -3.74, -2.929], [0.0, -9.35, -2.929], [-1.619, -6.545, -2.929], [-3.239, -3.74, -2.929], [-4.858, -0.935, -2.929], [-1.619, -0.935, -2.929], [-1.619, -8.415, -2.296], [-3.239, -5.61, -2.296], [-4.858, -2.805, -2.296], [1.619, -8.415, -2.296], [0.0, -5.61, -2.296], [-1.619, -2.805, -2.296], [0.0, -11.219, -2.296], [0.0, 0.0, -2.296], [-1.619, -8.415, -0.316], [-3.239, -5.61, -0.316], [-4.858, -2.805, -0.316], [1.619, -8.415, -0.316], [0.0, -5.61, -0.316], [-1.619, -2.805, -0.316], [0.0, -11.219, -0.316], [0.0, 0.0, -0.316], [-3.239, -9.35, 0.316], [1.619, -6.545, 0.316], [0.0, -3.74, 0.316], [0.0, -9.35, 0.316], [-1.619, -6.545, 0.316], [-3.239, -3.74, 0.316], [-4.858, -0.935, 0.316], [-1.619, -0.935, 0.316], [-3.239, -9.35, 2.296], [1.619, -6.545, 2.296], [0.0, -3.74, 2.296], [0.0, -9.35, 2.296], [-1.619, -6.545, 2.296], [-3.239, -3.74, 2.296], [-4.858, -0.935, 2.296], [-1.619, -0.935, 2.296], [-1.619, -8.415, 2.929], [-3.239, -5.61, 2.929], [-4.858, -2.805, 2.929], [1.619, -8.415, 2.929], [0.0, -5.61, 2.929], [-1.619, -2.805, 2.929], [0.0, -11.219, 2.929], [0.0, 0.0, 2.929], [-1.539, -8.436, 4.913], [-3.246, -5.616, 4.967], [-4.834, -2.862, 4.946], [1.63, -8.424, 4.92], [-0.006, -5.574, 4.892], [-1.623, -2.801, 4.973], [-0.0, -11.208, 4.93], [0.028, -0.026, 4.979], [-3.204, -9.288, 5.443], [1.554, -6.572, 5.475], [0.001, -3.721, 5.585], [0.064, -9.396, 5.669], [-1.578, -6.557, 5.424], [-3.216, -3.726, 5.616], [-4.77, -1.017, 5.565], [-1.665, -0.93, 5.569], [-3.53, -5.918, 7.4], [-1.534, -2.632, 8.067], [-1.927, -8.604, 7.686], [-3.109, -10.892, 7.272], [0.413, -5.906, 7.714], [-1.672, -6.616, 7.445], [-0.139, -11.149, 8.637], [-0.051, -3.932, 7.596], [-1.523, -0.74, 7.604], [-3.161, -3.877, 7.725], [-0.014, -9.229, 7.644], [1.419, -8.154, 8.505], [-4.939, -1.055, 7.586], [-4.89, -2.938, 8.233], [-1.626, -5.299, 9.686], [0.42, -6.661, 9.558], [2.035, -9.163, 10.082], [-5.156, -3.426, 10.203], [-1.172, -2.474, 10.102], [-2.618, -7.247, 10.598], [-0.323, -8.504, 11.205], [-3.359, -1.99, 11.452], [-3.505, -8.442, 11.238], [-4.69, -5.592, 11.351], [0.026, -2.971, 11.133], [3.123, -11.309, 10.196], [-2.536, -9.592, 11.867], [1.891, -7.825, 12.278], [-5.872, -1.665, 11.934], [-2.724, -4.319, 11.734], [-1.266, -4.389, 12.612], [-0.695, -7.774, 13.657], [-1.29, -6.256, 14.063], [-3.011, -0.838, 14.432], [1.545, -7.575, 14.577], [-0.012, -1.852, 14.294], [-1.866, -9.746, 14.335], [-3.195, -3.997, 15.095], [0.202, -4.825, 15.371], [1.647, -10.519, 15.588], [1.398, -5.862, 17.265], [3.016, -11.412, 17.36], [-3.599, -0.953, 17.526], [-1.882, -6.658, 17.347], [1.167, -8.894, 18.282], [-0.443, -3.303, 18.047], [-3.728, -4.143, 18.338], [-2.15, -9.666, 18.501], [-2.342, -5.14, 20.067], [-0.776, -10.612, 20.348], [2.433, -11.486, 20.658], [0.852, -5.769, 20.563]]}}], "notes_on_the_results": {"notes": ["in cell 1 one or more of the contact's atoms have at least four O neighbours, as in their oxide, which the mixed layer's thickness can miss; the barrier is that of this reacted interface", "in cell 1 the two interfaces together hold much more O than the semiconductor's formula gives, as the search could add and remove atoms; a real contact with less O to draw on could have another barrier", "at electron barriers under 0.37 eV the Fermi level is inside r²SCAN's own conduction band, whose electrons may hold the barrier up", "in its cell the two crystals have mixed, so the interface isn't abrupt: the barrier there is that of the mixed layer found, and not of the contact's own crystal and face, and the interface energy includes the heat of that reaction, as far as this thin cell and short search let it go", "the search could add or remove atoms at the chemical potentials given, as if from a reservoir, and the interface energy includes what that gained; had the two crystals been their only source, with pure elements left over, the same cells would give −1.19 J/m², or less if those elements reacted in turn"]}, "run_times": ["structure search with the learned potential PET-MAD (177 atoms): 587 s on 16 vCPUs (AMD EPYC).", "r²SCAN relaxation in our DFT code (177 atoms): 503 s on 16 vCPUs (AMD EPYC).", "r²SCAN single point in our DFT code (177 atoms): 887 s on 16 vCPUs (Intel Xeon)."]}